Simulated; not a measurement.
{"step": "the O vacancy + H₂ → 2 H on its cations", "site": "a vacancy of O", "place": "0.3 Å into the amorphous SiO₂ from interface 1, amorphous InGaZnO₄ under amorphous SiO₂", "stack": "amorphous SiO₂ on amorphous InGaZnO₄", "series": ["the reactions of one O vacancy (at O207, a vacancy of O) in a stack of amorphous SiO₂ on amorphous InGaZnO₄, by the reagent", "the step the O vacancy + H₂ → 2 H on its cations, at the O vacancy of amorphous SiO₂ in a stack of amorphous SiO₂ on amorphous InGaZnO₄, by its depth at interface 1, amorphous InGaZnO₄ under amorphous SiO₂"], "model": "The clean cell has 245 atoms and is 11.0 × 11.0 Å in the plane. It repeats 14 Å of amorphous InGaZnO₄ and 12 Å of amorphous SiO₂, with no vacuum. The periodic stack has 14 Å of amorphous InGaZnO₄ and 12 Å of amorphous SiO₂, with two abrupt interfaces and no hydrogen. Both glasses were melted and quenched together, with walls to keep their cations from mixing, on the learned potential NEP89, and then annealed on the learned potential PET-MAD, while a restraint kept the layers from polarising along the normal. This one was chosen from 8 that r²SCAN relaxed, by their energies, gaps, built-in fields and odd coordinations. r²SCAN aged it by keeping whichever of 644 local disturbances lowered it, and relaxed its atoms and its period at a fixed area. The disorder of so small a cell leaves a built-in field of about 0.6 V/nm in the amorphous SiO₂, in r²SCAN. It is one model of many possible local structures.", "method": "Plane-wave PAW DFT in our DFT code, with waves that fade out about a cutoff of 510 eV and end at 561, the one k-point (¼, ¼, ¼) and 0.01 eV of Gaussian smearing. A model of springs sketched routes for this step, with its possible partners and the sides from which they meet. A learned potential followed those, and proposed 2 routes. The meta-GGA r²SCAN took a single point at each one's top, and relaxed the ends of each, with all atoms free in a fixed lattice. It ran a climbing-image nudged elastic band of five inner images on 1 of them. The screened hybrid HSE06 then relaxed that route's ends and band again. The values in the double range-separated hybrid HISS are single points on HSE06's structures. The values in r²SCAN+rVV10 and the GGA RPBE are single points on r²SCAN's structures. The periodic images of each stage's fitted dipole are removed by this study's own model of layered dielectrics. Every functional's start, top and end were solved with a search for lower electronic states. This is one step at one site of one model, and another mechanism can be lower. The energies have no vibrations, tunnelling or temperature.", "known_errors": "Against 10 measured activation energies of H₂'s reaction with dangling bonds and of the H's loss, with zero-point terms, HSE06 was 0.35 eV off on average (16% of their size). That missed our marks, but beat predicting no change between like cases. The others' mean misses were: HISS 0.36 eV (17%), r²SCAN 0.39 eV (18%). At the Si and Ge of a channel, its barriers counted from H₂ in the gas were on average 0.33 eV too low (21%), and its energies to free an H atom 0.48 eV too high (18%). Some of the measured barriers count from H₂ dissolved in the oxide, which could move that first error by 0.1 eV (6%) either way. Those are all in Si, SiGe, SiC or SiO₂, and no other material's, passivant's or step's energy was checked. In 162 cases drawn at random, a wider search from another seed found a top over 0.1 eV lower in r²SCAN for 11, by up to 1.05 eV (65% of its barrier). In 124 cases, VASP's r²SCAN barrier on the same structures differed by 0.01 eV on average (0.9%). A site alone was relaxed once from the clean stack's structure, with no search for lower forms. ", "notes": ["In HSE06 and r²SCAN an atom over 5 Å away moves by over 0.4 Å between the ends, so the energies may include a change in the stack itself.", "The two paths differ in whether Zn60–O62 changes, so some of the functionals' spread may come from that."], "conventions": "The reaction energy is the end's less the start's. Each is this route's own local minimum, with the reactants or the products side by side, and their lowest form can lie well under it. Atoms keep their numbers in the clean stack, but for added ones and the site's own H, which follow those, and z runs across the layers. Each near atom is given in one periodic image, so a bond may cross the cell's edge. An IAO charge is an atom's charge in our DFT code's intrinsic atomic orbitals.", "bonds_in_HSE06": {"broken": ["Ga19–O83", "In28–O196", "In28–O212", "In37–O188", "Zn50–O114", "Zn53–Si151", "Zn53–O223", "H246–H247"], "formed": ["Ga7–O68", "In28–O127", "In28–O223", "In28–H246", "Zn50–O196", "Zn53–O83", "Zn53–H246", "Zn53–H247", "Zn60–O62", "Si151–H247"]}, "barrier_eV": {"HSE06": 1.23, "HISS": 1.32, "r²SCAN": 1.29, "r²SCAN+rVV10": 1.34, "RPBE": 1.19}, "reverse_barrier_eV": {"HSE06": 2.28, "HISS": 2.59, "r²SCAN": 2.19, "r²SCAN+rVV10": 2.21, "RPBE": 1.71}, "reaction_energy_eV": {"HSE06": -1.05, "HISS": -1.27, "r²SCAN": -0.9, "r²SCAN+rVV10": -0.87, "RPBE": -0.52}, "eV over the neutral site alone and H₂ in the gas": {"start": {"HSE06": 0.52, "HISS": 0.45, "r²SCAN": 0.38, "r²SCAN+rVV10": 0.25, "RPBE": 0.94}, "top": {"HSE06": 1.75, "HISS": 1.77, "r²SCAN": 1.67, "r²SCAN+rVV10": 1.58, "RPBE": 2.13}, "end": {"HSE06": -0.53, "HISS": -0.82, "r²SCAN": -0.52, "r²SCAN+rVV10": -0.63, "RPBE": 0.42}}, "agreement_of_the_functionals": {"spread_of_the_barrier": "0.15 eV, or 12% of HSE06's barrier", "all_give_the_reaction_energy_one_sign": true}, "paths": {"HSE06": {"distance_along_it_angstrom": [0.0, 1.78, 3.6, 5.87, 7.45, 9.33, 10.88], "uncorrected_energy_eV": [0.0, 0.12, 0.18, 1.23, -0.35, -0.79, -1.04], "lengths_angstrom": {"Ga7–O68": [2.77, 2.56, 2.56, 2.42, 2.39, 2.33, 2.29], "Ga19–O83": [2.08, 2.66, 2.68, 2.87, 3.05, 3.12, 2.92], "In28–O127": [3.59, 3.59, 2.36, 2.34, 2.33, 2.2, 2.2], "In28–O196": [2.09, 2.09, 2.16, 2.39, 2.63, 3.85, 3.96], "In28–O212": [2.19, 2.28, 3.13, 3.31, 3.41, 3.5, 3.47], "In28–O223": [3.02, 2.88, 2.18, 2.21, 2.23, 2.15, 2.16], "In28–H246": [3.97, 3.35, 2.68, 1.85, 1.78, 1.8, 1.82], "In37–O188": [2.33, 2.18, 2.12, 2.11, 2.12, 2.18, 2.97], "Zn50–O114": [2.13, 2.14, 2.16, 2.17, 2.17, 2.35, 2.43], "Zn50–O196": [3.47, 3.46, 3.81, 3.83, 3.61, 2.48, 2.05], "Zn53–O83": [2.97, 2.11, 2.1, 1.97, 1.95, 1.93, 1.93], "Zn53–Si151": [2.46, 2.46, 2.41, 2.58, 3.09, 3.06, 3.03], "Zn53–O223": [2.12, 2.75, 2.91, 3.31, 3.19, 2.98, 2.87], "Zn53–H246": [3.56, 3.58, 3.22, 2.48, 1.68, 1.75, 1.75], "Zn53–H247": [3.29, 3.19, 2.74, 1.88, 1.92, 1.89, 1.87], "Zn60–O62": [2.54, 2.47, 2.52, 2.4, 2.35, 2.28, 2.19], "Si151–H247": [2.94, 2.86, 2.86, 1.85, 1.45, 1.47, 1.48], "H246–H247": [0.74, 0.74, 0.74, 0.94, 1.85, 1.96, 2.12]}}, "r²SCAN": {"distance_along_it_angstrom": [0.0, 1.64, 3.23, 4.54, 6.22, 8.27, 10.43], "uncorrected_energy_eV": [0.0, 0.15, 0.23, 0.46, 1.29, -0.34, -0.9], "lengths_angstrom": {"Ga7–O68": [2.72, 2.59, 2.45, 2.43, 2.33, 2.26, 2.29], "Ga19–O83": [2.07, 2.38, 2.67, 2.66, 2.83, 3.08, 2.84], "In28–O127": [3.6, 3.63, 3.16, 2.37, 2.35, 2.21, 2.21], "In28–O196": [2.1, 2.12, 2.12, 2.18, 2.4, 3.32, 3.93], "In28–O212": [2.21, 2.29, 2.83, 3.09, 3.24, 3.47, 3.41], "In28–O223": [2.97, 2.86, 2.3, 2.19, 2.23, 2.19, 2.18], "In28–H246": [3.95, 3.19, 2.71, 2.62, 1.85, 1.76, 1.82], "In37–O188": [2.41, 2.46, 2.18, 2.16, 2.16, 2.21, 3.06], "Zn50–O114": [2.13, 2.14, 2.16, 2.16, 2.17, 2.18, 2.45], "Zn50–O196": [3.42, 3.38, 3.6, 3.85, 3.81, 3.23, 2.06], "Zn53–O83": [2.96, 2.16, 2.07, 2.09, 1.98, 1.92, 1.93], "Zn53–Si151": [2.46, 2.45, 2.43, 2.4, 2.56, 3.11, 3.03], "Zn53–O223": [2.14, 2.73, 2.92, 3.06, 3.35, 3.17, 2.89], "Zn53–H246": [3.56, 3.46, 3.29, 3.08, 2.48, 1.66, 1.72], "Zn53–H247": [3.29, 3.0, 2.85, 2.36, 1.87, 1.92, 1.85], "Si151–H247": [2.95, 2.83, 2.96, 2.42, 1.85, 1.45, 1.49], "H246–H247": [0.74, 0.74, 0.74, 0.74, 0.93, 1.79, 2.14]}}}, "hydrogen's_vibrations_in_r²SCAN": {"moving_atoms_with_all_others_held": ["H246", "H247"], "harmonic_modes_per_cm": {"start": [367, 480, 521, 537, 674, 4443], "top": ["407i", 603, 957, 1257, 1327, 1949], "end": [621, 816, 989, 1017, 1630, 2201], "H₂ in the gas": [4437]}, "zero_point_energy_to_add_eV": {"barrier": {"H": -0.058, "D": -0.041}, "top_over_H₂_in_the_gas": {"H": 0.1, "D": 0.07}, "reverse_barrier": {"H": -0.073, "D": -0.052}, "reaction_energy": {"H": 0.015, "D": 0.011}}}, "rates": {"about": "Estimates as (kT/h) exp(−barrier/kT), with any zero-point term above, and with no entropy or tunnelling. They are for atoms that already lie as at that end, so the supply of a reactant isn't in them. A barrier under 0.15 eV has none, nor has a path with no top between its ends, or an end that is held or that lies over a dip. The isotope ratio is from the harmonic partition functions of the modes above. An error of 0.1 eV is a factor of 18 at 125 °C, and of 6 at 400 °C.", "forward at 125 °C": {"log10_per_second": {"HSE06": -1.9, "HISS": -3.1, "r²SCAN": -2.7, "r²SCAN+rVV10": -3.3, "RPBE": -1.4}, "spread_in_decades": 1.9, "rate_over_that_with_D_for_every_moving_H": 2.6}, "forward at 400 °C": {"log10_per_second": {"HSE06": 4.4, "HISS": 3.7, "r²SCAN": 3.9, "r²SCAN+rVV10": 3.5, "RPBE": 4.7}, "spread_in_decades": 1.2, "rate_over_that_with_D_for_every_moving_H": 2.2}, "reverse at 125 °C": {"log10_per_second": {"HSE06": -15.0, "HISS": -18.9, "r²SCAN": -13.9, "r²SCAN+rVV10": -14.1, "RPBE": -7.8}, "spread_in_decades": 11.1, "rate_over_that_with_D_for_every_moving_H": 2.0}, "reverse at 400 °C": {"log10_per_second": {"HSE06": -3.4, "HISS": -5.7, "r²SCAN": -2.7, "r²SCAN+rVV10": -2.9, "RPBE": 0.9}, "spread_in_decades": 6.6, "rate_over_that_with_D_for_every_moving_H": 1.7}}, "electrons_in_HSE06": {"gap of amorphous InGaZnO₄, eV": 2.62, "start": {"iao_charges": {"H246": -0.02, "H247": 0.02, "Si151": 1.17, "Zn53": 1.28, "In28": 1.14}, "localised orbitals over the valence edge of amorphous InGaZnO₄": [{"eV": 0.94, "spin": "both", "filling": 1.0, "largest_shares": {"Zn53": 0.25, "Si151": 0.23, "O184": 0.08, "O244": 0.07}}]}, "top": {"iao_charges": {"H246": -0.14, "H247": -0.06, "Si151": 1.21, "Zn53": 1.45, "In28": 1.2}, "localised orbitals over the valence edge of amorphous InGaZnO₄": [{"eV": 2.18, "spin": "both", "filling": 1.0, "largest_shares": {"H246": 0.19, "Si151": 0.17, "H247": 0.13, "Zn53": 0.1}}]}, "end": {"iao_charges": {"H246": -0.34, "H247": -0.3, "Si151": 1.59, "Zn53": 1.51, "In28": 1.15}}}, "ends_in_HSE06": {"start": [{"atom": "H246", "bonds_angstrom": {"H247": 0.74}}, {"atom": "H247", "bonds_angstrom": {"H246": 0.74}}, {"atom": "Si151", "bonds_angstrom": {"O230": 1.627, "O184": 1.637, "O244": 1.65, "Zn53": 2.463}, "bond_angles_degrees": [92.6, 105.7, 107.0, 109.7, 110.3, 128.1]}, {"atom": "Zn53", "bonds_angstrom": {"O243": 2.017, "O85": 2.065, "O223": 2.119, "Si151": 2.463, "In28": 2.988}}, {"atom": "In28", "bonds_angstrom": {"O131": 1.978, "O196": 2.086, "O136": 2.096, "O212": 2.19, "Zn53": 2.988}}], "end": [{"atom": "H246", "bonds_angstrom": {"Zn53": 1.747, "In28": 1.816}, "bond_angles_degrees": [128.7]}, {"atom": "H247", "bonds_angstrom": {"Si151": 1.485, "Zn53": 1.872}, "bond_angles_degrees": [128.8]}, {"atom": "Si151", "bonds_angstrom": {"H247": 1.485, "O230": 1.602, "O184": 1.608, "O244": 1.615}, "bond_angles_degrees": [102.9, 103.9, 108.8, 109.5, 111.9, 118.5]}, {"atom": "Zn53", "bonds_angstrom": {"H246": 1.747, "H247": 1.872, "O83": 1.932, "O243": 2.011, "O85": 2.043}}, {"atom": "In28", "bonds_angstrom": {"H246": 1.816, "O131": 1.98, "O223": 2.162, "O136": 2.198, "O127": 2.203}}]}, "near_atoms_in_HSE06_angstrom": {"start": {"H247": [0.67, 0.28, 2.18], "H246": [0.0, 0.34, 2.49], "Si151": [-1.53, -0.26, 0.31], "Zn53": [0.18, 0.9, -1.02], "In28": [1.75, -1.59, -0.5], "O230": [-1.32, -1.36, 1.49], "O244": [-2.0, 1.13, 1.07], "O243": [-0.73, 2.66, -0.63], "O196": [1.18, -1.5, -2.51], "O131": [2.06, -1.08, 1.39], "Si174": [-1.36, 2.6, 0.84], "O223": [2.24, 1.37, -0.85], "O64": [-1.11, -2.76, -1.16], "Ga18": [-0.57, -1.98, -2.83], "O184": [-2.78, -0.73, -0.65], "O83": [-1.21, -0.32, -3.34], "O116": [-0.18, 2.88, 1.87], "O85": [0.47, 1.88, -2.82], "Zn41": [2.36, 1.3, -2.79], "Si175": [-1.63, -2.82, 2.1], "O212": [1.27, -3.72, -0.62], "Si161": [0.44, 2.69, 3.33], "Zn52": [-3.2, -2.58, -1.19], "O112": [1.96, 2.14, 3.27], "O136": [3.59, -1.82, -1.47], "Si167": [2.39, -1.95, 2.69], "In36": [0.03, 3.91, -2.1], "O197": [-0.54, 1.77, 4.23], "O127": [5.03, -0.38, 0.32], "O76": [1.2, -1.9, 3.77], "In26": [3.09, -1.87, -3.54], "Ga19": [-0.39, 1.3, -4.35], "O193": [-0.99, -0.78, 4.84], "Si157": [5.07, -1.35, -0.94], "O188": [-3.31, -2.19, -3.41], "Si146": [-0.78, 0.7, 5.41], "In37": [-2.68, -4.43, -3.55], "Zn50": [0.84, -4.36, -4.43], "Ga7": [-0.96, 3.5, -6.57], "O114": [1.42, -5.43, -6.19], "O68": [-2.72, 4.02, -8.64], "O62": [-4.95, 4.97, -7.35], "Zn60": [-4.31, 4.4, -9.74]}, "top, those over 0.1 Å from the start": {"H247": [0.0, 0.0, 0.0], "H246": [0.86, 0.24, 0.31], "Si151": [-1.78, -0.3, 0.43], "Zn53": [-0.62, 0.76, -1.61], "In28": [2.35, -0.72, -0.21], "O230": [-1.34, -1.34, 1.62], "O244": [-2.06, 1.12, 1.2], "O243": [-0.79, 2.52, -0.67], "O196": [1.17, -1.21, -2.23], "O131": [2.02, -1.17, 1.72], "O223": [2.59, 1.33, -1.0], "O64": [-1.18, -2.84, -0.91], "Ga18": [-0.46, -2.03, -2.47], "O184": [-3.12, -0.81, -0.36], "O83": [-1.33, -0.47, -2.97], "O116": [-0.1, 2.78, 1.8], "O85": [0.36, 1.95, -2.97], "Zn41": [2.21, 1.35, -2.87], "Si175": [-1.56, -2.84, 2.19], "O212": [1.26, -3.81, -0.67], "Si161": [0.5, 2.6, 3.27], "Zn52": [-3.18, -2.76, -0.52], "O112": [2.01, 2.03, 3.21], "O136": [3.56, -1.99, -1.47], "Si167": [2.43, -2.1, 2.92], "O197": [-0.47, 1.65, 4.14], "O127": [4.63, -0.42, 0.23], "O76": [1.25, -2.15, 4.03], "In26": [2.87, -1.81, -3.44], "Ga19": [-0.36, 1.66, -4.64], "Si157": [5.0, -1.47, -0.94], "O188": [-3.52, -2.19, -3.57], "In37": [-2.79, -4.16, -3.46], "Zn50": [0.74, -4.34, -4.4], "Ga7": [-1.08, 3.64, -6.79], "Zn60": [-4.31, 4.45, -9.61]}, "end, those over 0.1 Å from the start": {"H247": [-0.62, -0.37, -0.12], "H246": [1.07, -0.52, -1.37], "Si151": [-1.91, -0.43, 0.62], "Zn53": [-0.16, 0.69, -1.59], "In28": [2.4, -0.58, -0.14], "O230": [-1.57, -1.39, 1.86], "O244": [-2.13, 1.07, 1.16], "O243": [-0.74, 2.4, -0.69], "O196": [0.92, -2.21, -3.42], "O131": [1.8, -0.93, 1.72], "Si174": [-1.36, 2.45, 0.8], "O223": [2.49, 1.46, -0.83], "O64": [-1.22, -2.91, -1.19], "Ga18": [-0.79, -2.19, -2.9], "O184": [-3.08, -0.87, -0.39], "O83": [-1.21, -0.38, -2.81], "O116": [-0.13, 2.68, 1.8], "O85": [0.52, 2.02, -2.99], "Zn41": [2.38, 1.42, -2.78], "Si175": [-1.66, -2.96, 2.25], "O212": [1.24, -3.8, -0.68], "Si161": [0.45, 2.54, 3.28], "Zn52": [-3.26, -2.71, -1.34], "O136": [3.46, -1.83, -1.6], "Si167": [2.35, -1.94, 2.82], "In36": [0.12, 3.93, -1.96], "O197": [-0.47, 1.52, 4.13], "O127": [4.57, -0.48, 0.23], "O76": [1.25, -2.09, 3.99], "In26": [2.92, -1.88, -3.65], "Ga19": [-0.28, 1.71, -4.62], "O193": [-1.01, -0.94, 4.89], "Si157": [4.95, -1.45, -1.04], "O188": [-3.34, -2.04, -3.32], "Si146": [-0.75, 0.55, 5.39], "In37": [-2.72, -4.93, -3.64], "Zn50": [0.8, -4.07, -4.29], "Ga7": [-1.07, 3.67, -6.81], "O114": [1.47, -5.33, -6.25], "O68": [-2.54, 4.05, -8.52], "O62": [-4.93, 4.99, -7.52], "Zn60": [-4.3, 4.46, -9.55]}}, "run_times": ["r²SCAN relaxation in our DFT code (245 atoms): 102 s on 16 vCPUs (AMD EPYC).", "r²SCAN single point with a search for lower states in our DFT code, 5 runs (244 to 246 atoms): 126 to 193 s each on 16 vCPUs (AMD EPYC).", "sketches of the reaction's routes from a model of springs: 5 s on 2 vCPUs (AMD EPYC).", "searches for saddles and their ends with a learned potential, and not DFT (246 atoms): 47 s on one shared H100.", "r²SCAN single point in our DFT code, 2 runs (246 atoms): 59 to 71 s each on 16 vCPUs (AMD EPYC).", "r²SCAN relaxation of a reaction's end in our DFT code, 5 runs (244 to 246 atoms): 156 to 253 s each on 16 vCPUs (AMD EPYC, Intel Xeon).", "r²SCAN elastic band in our DFT code (246 atoms): 1,747 s on 16 vCPUs (AMD EPYC).", "HSE06 relaxation in our DFT code (245 atoms): 22 s on one H200.", "HSE06 single point with a search for lower states in our DFT code, 3 runs (244 to 246 atoms): 35 to 46 s each on one H200.", "HSE06 relaxation of a reaction's end in our DFT code, 3 runs (244 to 246 atoms): 20 to 24 s each on one H200.", "HSE06 elastic band in our DFT code (246 atoms): 148 s on one H200.", "HSE06 single point with a search for lower states in our DFT code, 2 runs (246 atoms): 38 s each on one H100.", "HISS single point with a search for lower states in our DFT code, 5 runs (244 to 246 atoms): 49 to 73 s each on one H200.", "RPBE single point with a search for lower states in our DFT code, 5 runs (244 to 246 atoms): 87 to 128 s each on 16 vCPUs (AMD EPYC, Intel Xeon).", "r²SCAN+rVV10 single point with a search for lower states in our DFT code, 5 runs (244 to 246 atoms): 108 to 164 s each on 16 vCPUs (AMD EPYC).", "r²SCAN displacements of hydrogen in our DFT code, 3 runs (246 atoms): 404 to 472 s each on 16 vCPUs (AMD EPYC)."]}